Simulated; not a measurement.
{"title": "Electromigration: the electrons' wind on Ti as it jumps into a vacancy of Al3Ti", "method": "Plane-wave PAW DFT, at 570 eV with a Fermi–Dirac smearing of 0.1 eV and no spin–orbit coupling, in a cell of 128 sites at the cold lattice. r²SCAN relaxed this named jump's ends, from shaken starts, and its path, by a nudged elastic band of five images that also tried three routes to the side, and searched its start and top for lower electronic states. Other routes through the crystal weren't searched here. On a spline through that band, and with no further relaxation, 19 images (half of them by symmetry) gave self-consistent Hamiltonians on 4×4×4 k-points, which the program projected on s, p and d orbitals on 2×2×2. The highest energy is that of a parabola through the top three. The wind is from our own script, and not from that program. It sets each Hamiltonian into the infinite crystal, solves for the scattered waves at the Fermi level (broadened by 0.06 eV) to all orders, fills them as a current would with one relaxation time for all, and sums their work on the atom and its yielding neighbours. Between images it interpolates the Hamiltonians by a cubic, and takes more points of that wherever the force peaks. PBEsol, RPBE and LAK take the same path, scaled to each one's own volume of the crystal, and start from the same spin state. This is a jump in the bulk, whereas atoms in a thin line mostly move along its boundaries and faces. LAK's energies aren't given.", "our tests": "From cells of 64 sites to ones of 108 or 125, r²SCAN's K changed by 1 to 11% for the own atoms of Al, Cu and Mo, by 9 µΩ·cm (over half of a value near zero) for Rh's, and by 40% for Ni in NiAl. From about 100 sites to twice as many, it changed by 7% for that jump and by 4% for one of Al in CuAl2. Twice as many images changed it by 2% or less for Mn in Cu and Nb in Al3Nb, by 3 and 12 µΩ·cm (17% and nearly all, of values near zero) for Ir in IrAl and Rh in RhSi, and by 6 to 48% for Co in Cu, Rh, Ir, W and Co2Si, whose electronic state seems to switch on the way. A band of 11 images changed it by at most 5% in five crooked jumps, and twice the broadening raised Mo's by 11%. On unrelaxed jumps in PBEsol, a rough second route through the program's own linear response gave the force at the top within about 15% in Cu and Al and 35% in Mo. The single relaxation time is untested, and matters most where electrons and holes nearly cancel.", "lab check": "This method missed its lab check. Against 14 firmly measured effective charges times resistivities, nearly all in noble or simple metals, the main method had the wrong sign in 1 (sodium, whose cold cell distorted), and erred by a factor of 1.7 on average, with a wrong sign counted as tenfold. Against 14 less certain ones it had the wrong sign in 4, and the factor was 3.3. In transition metals its sign was wrong in 3 of 4. Most measurements include the direct force, and laboratories differ severalfold. We found none for Ru, Mo, Rh, Ir, W or a compound.", "host": {"formula": "Al3Ti", "structure": "D022", "space group": "I4/mmm (139)", "a, b and c in r²SCAN, Å": [3.827, 3.827, 8.556]}, "jump": {"sites": "from the Ti site to another", "length, Å": 3.83, "in units of a, b and c": [0.0, -1.0, 0.0], "its path, in r²SCAN": "With its copies this jump leads only within layers. The path bends 1.4 Å off the straight line."}, "result": {"about": "K is the current's work over the whole jump, divided by the jump's length, the charge e and the current density. It's negative where the atom is pushed along the electrons' flow, towards the anode, and K over the metal's resistivity is the wind's part of this jump's effective charge Z*. The field's direct force isn't in it. An element's measured Z* combines all the jumps that carry it through the crystal, and a solute's also has the flow of vacancies around it.", "the wind's coefficient K, in µΩ·cm, for a current along the jump": {"r²SCAN": -666, "PBEsol": -693, "RPBE": -691, "LAK": -659}, "K with the Fermi level 0.05 eV lower and higher, in r²SCAN": [-639, -689], "direction": "As calculated, with the current along the jump, the wind pushes it along the electrons' flow in each method, and their range is 5% of their mean. K's real sign may be the opposite, since this method often had the wrong sign against the few, uncertain measurements in transition metals. This record's doubts may reach the sign too.", "the size of its mean force at 10 MA/cm², in r²SCAN, eV/µm": 0.67, "the highest energy over the start, with no current, eV": {"r²SCAN": 5.79, "PBEsol": 5.68, "RPBE": 5.24}, "rates": {"about": "The common logarithm of (kT/h) exp(−E/kT), per second, for this jump once the vacancy is there, with the highest energy as E. The prefactor is assumed, so it may be a power of ten or two off. In our tests, larger cells changed such barriers by up to 7%, or by up to about 2.5 powers of ten at 105 °C.", "105 °C": {"r²SCAN": -64.3, "PBEsol": -62.8, "RPBE": -56.9}, "400 °C": {"r²SCAN": -30.2, "PBEsol": -29.4, "RPBE": -26.1}}}, "along the path, in r²SCAN": {"the atom's progress along the jump at each image, Å": [0.0, 0.08, 0.17, 0.3, 0.49, 0.72, 0.98, 1.27, 1.59, 1.91, 2.24, 2.55, 2.85, 3.12, 3.34, 3.53, 3.66, 3.75, 3.82], "energy at each image, eV": [0.0, 0.27, 0.93, 1.9, 3.11, 4.25, 5.0, 5.43, 5.69, 5.79, 5.69, 5.43, 5.0, 4.25, 3.11, 1.9, 0.93, 0.27, 0.0], "K in each stretch between images, µΩ·cm (none where the atom advances under 0.08 Å, though the work there counts in the whole)": [null, -261, -189, -309, -747, -781, -623, -720, -1102, -1102, -716, -619, -775, -744, -307, -189, -266, null], "its nearest atoms in r²SCAN, Å": {"at the start": ["2 Al at 2.70", "2 Al at 2.71", "2 Al at 2.86", "6 Al at 2.87"], "at the top": ["1 Al at 2.32", "1 Al at 2.40", "2 Al at 2.66"]}, "the whole defect's resistivity, µΩ·cm per at.%": {"by our script, with Ziman's formula, along the jump": {"at the start": 36.4, "at the middle image": 57.3}, "at the start, as a mean over directions": {"by that formula": 40.2, "by the program's own solver, in r²SCAN": 39.1}}}, "series": ["The electrons' wind on the host atoms in conductors for wiring"], "structures, in r²SCAN": {"crystal": {"primitive vectors, Å": [[0.0, -3.8266, 0.0], [-3.8266, 0.0, 0.0], [1.9133, -1.9133, -4.2779]], "atoms, Å": ["Ti 0 0 0", "Al -1.9133 -1.9133 0", "Al -1.9133 -3.8266 -2.139", "Al 0 -1.9133 -2.139"], "supercell, in primitive vectors": [[1, -1, 2], [-1, -3, -2], [3, -3, -2]]}, "the jump's two sites, Å": [[0.0, 0.0, 0.0], [-0.0, -3.8266, -0.0]], "the atom and its nearest at the start, from its first site": ["Ti 0 -0.002 0", "Al 1.912 1.907 0", "Al -1.912 1.907 0", "Al 1.81 -2.017 0", "Al -1.81 -2.018 0", "Al 0 -1.866 2.163", "Al 0 -1.867 -2.163", "Al 0 1.907 2.14", "Al 0 1.907 -2.14", "Al 1.923 0.002 2.132", "Al -1.923 0.001 2.132", "Al 1.923 0.001 -2.132", "Al -1.923 0.001 -2.132", "Ti -3.81 -0.018 0", "Ti 3.81 -0.017 0", "Ti 0 3.826 0", "Al 0 0.005 4.277", "Al 0 0.005 -4.276"], "the atom and its nearest at the top, from its first site": ["Ti -1.198 -1.915 0.624", "Al -2.304 -1.912 -1.417", "Al 0.25 -1.913 2.534", "Al -1.918 -3.892 2.254", "Al -1.918 0.065 2.252", "Al 1.69 -1.914 0.105", "Al -3.749 -1.914 2.087", "Al 0.087 -1.913 -2.141", "Ti -3.771 -3.773 -0.053", "Ti -3.771 -0.054 -0.053", "Ti -1.885 -1.914 4.246", "Al -1.929 -4.104 -2.276", "Al -1.928 0.279 -2.277", "Al -1.758 -5.607 0.033", "Al -1.758 1.78 0.033", "Al 1.992 -3.859 2.174", "Al 1.993 0.032 2.174", "Al 0.016 -5.783 2.176", "Al 0.016 1.956 2.176", "Al -4.378 -1.913 -2.367"]}, "notes_on_the_results": {"doubts": ["Another atom moves 1.5 Å from its site on the way."]}, "run_times": ["r²SCAN relaxation of the perfect crystal (4 atoms): 9 s on 8 vCPUs (AMD EPYC).", "r²SCAN relaxations and nudged elastic band in the DFT code (127 atoms): 7,060 s on 16 vCPUs (AMD EPYC).", "r²SCAN single points along a jump, with their models in local orbitals, in the DFT code (127 atoms): 8,604 s on 32 vCPUs (Intel Xeon).", "PBEsol stresses of the perfect crystal, for its volume, in the DFT code (4 atoms): 13 s on 8 vCPUs (AMD EPYC).", "PBEsol single points along a jump, with their models in local orbitals, in the DFT code (127 atoms): 7,895 s on 32 vCPUs (Intel Xeon).", "RPBE stresses of the perfect crystal, for its volume, in the DFT code (4 atoms): 13 s on 8 vCPUs (AMD EPYC).", "RPBE single points along a jump, with their models in local orbitals, in the DFT code (127 atoms): 10,374 s on 32 vCPUs (Intel Xeon).", "LAK stresses of the perfect crystal, for its volume, in the DFT code (4 atoms): 37 s on 8 vCPUs (Intel Xeon).", "LAK single points along a jump, with their models in local orbitals, in the DFT code (127 atoms): 3,508 s on 32 vCPUs (Intel Xeon).", "r²SCAN residual resistivity in the DFT code (127 atoms): 209 s on 16 vCPUs (AMD EPYC)."]}